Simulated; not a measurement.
{"property": "core-level binding energies and their shifts (XPS)", "surface": "bare Ir(111)", "species": "What this step leaves on the surface.", "step": "Dissociative adsorption, on bare Ir(111): InMe₃ dissociates at its bond to Me", "equation": "InMe₃ → InMe₂* + Me*", "notation": "A star marks what is bound to the surface. Me is methyl.", "molecules": ["InMe₃, trimethylindium (TMIn)"], "structure_from": "r²SCAN+rVV10 in our DFT code relaxed it, after a search with a learned potential. In that functional the step's energy is -2.81 eV, where a negative one is downhill. That doesn't show that the step occurs, and the product may have lower forms.", "series": ["Core levels after a step on several surfaces: InMe₃ dissociates at its bond to Me, changing the surface", "Core levels after a step on bare Ir(111): MMe₃ dissociates at its bond to Me, changing the central atom M"], "slab": "The slab was cut from the bulk crystal, with 4 atomic layers. The lowest 2 are held at the bulk's places. Here its cell has 64 Ir, In, 3 C and 9 H in all, on 1.02 nm², which makes 0.98 of the added species per nm².", "definition": "A binding energy is the energy that takes one electron out of that atom's core shell, with the other electrons relaxed and the nuclei held, as in the main line of an X-ray photoelectron spectrum (XPS). It counts from the Fermi level. For a shift from a gas, the clean face's work function is added. A shift is this line less the other, so that a positive one is a higher binding energy. Its initial-state part is the change in the depth of the shell's Kohn–Sham level without a hole, and its final-state part is the rest, which is negative where the hole is better screened. Satellites, multiplets and vibrations are left out.", "method": "Plane-wave PAW DFT in VASP 6.6.1, in r²SCAN, RPBE and PBEsol, all on that one structure, with a cutoff of 450 eV, real-space projectors, Gaussian smearing of 0.15 eV, a shifted 3×3 mesh, and the Coulomb kernel cut off across the vacuum. The PAW files are Ir, In_d, C and H. Each energy is the difference of two self-consistent total energies, with and without the hole (ΔSCF). The hole is spherical and has no spin, and the rest of the core is frozen. The runs have no spin. The electron goes to the Fermi level. Our own classical correction, for a charge and its mirror image with the calculated dipole, takes out the repulsion of the hole's periodic images. Charges are Bader's, from critic2, and count the hole's own. They're only a rough guide to a shift, since a hole makes its atom's basin swell, and the border between two atoms of one element moves easily. So a species' gain of Bader electrons overstates what the hole draws from the slab, most of all where its atom is bonded to the surface. A bond here is a distance within about 0.4 Å of the sum of two covalent radii.", "scale": "The calculation gives only differences, so each functional is made to match one measured line of each element, which no shift depends on: In 3d5/2 at 443.9 eV from the Fermi level in indium (as given by the X-Ray Data Booklet); C 1s at 290.84 eV in CH4 gas (as given by Wang and Chong, 2025); Ir 4f7/2 at 60.8 eV from the Fermi level in iridium (as given by the X-Ray Data Booklet).", "known_errors": "Our lab check was on faces of metals, clean and with atoms or small molecules. r²SCAN missed 19 measured shifts of the substrate's own top atoms by 0.07 eV on average, or 20% of their mean size (RPBE by 0.06 eV and PBEsol by 0.06 eV), and by 0.1 at most, and had the right sign in 15 of the 15 of 0.2 eV or more. It missed 34 binding energies by 0.20 eV on average, or 0.05% (RPBE by 0.26 eV and PBEsol by 0.27 eV), and by 0.7 at most. In a change of those from one species or surface to another it missed by 0.29 eV, or 23% of the changes' mean size. That met our own marks. It had no case like this one, with such a species on this sort of substrate, so these values' errors may be larger. The scale of In is set in a metallic crystal, and carries over to other materials less well. On such scales r²SCAN's binding energies of gases were off from measurements by -0.1 to +0.1 eV for Sn, -1.2 to -0.3 eV for Ti, -1.1 to -0.3 eV for Cr, +0.3 to +0.4 eV for Fe and +0.2 to +0.9 eV for Co (at most 0.3%), and no other element was tested. A distance between such a line and another element's has that error too, and shifts between like compounds should be surer. On the molecules by which we chose the PAW files, r²SCAN's shifts differed on average from those of all-electron PySCF, whose whole core relaxes, by 0.04 eV for In (2%; 3 molecules; 0.08 eV in the final-state part alone) and 0.05 eV for C (1%; 10 molecules; 0.03 eV in the final-state part alone). No all-electron calculation has tested the frozen core of Ir. In tests on Al, Cu or Ru, a line moved by 0.02 eV on average and 0.07 at most with the holes twice as far apart, at the same coverage (6 holes, in PBEsol); by 0.01 eV on average and 0.02 at most with a finer k-mesh (6 holes, in PBEsol); by 0.04 eV on average and 0.14 at most with a cutoff of 600 eV and exact projectors (6 holes, in r²SCAN). At the top of a tall species the holes' distance moved one by 0.11 eV. No thicker slab of a metal was tested. No shift of a surface species from a free molecule was checked against measurements, and such a one also has the error of the face's vacuum level. The lines are for this coverage, and include the field of the species in the other cells. In three PBEsol tests outside metals, a quarter of the coverage moved a line by 0.14 to 0.37 eV, or 14 to 27% of the species' change to the vacuum level. A line also depends on its structure: bonds 0.02 Å shorter moved one molecule's Hf 4f by 0.22 eV.", "substrate": {"about": "Its own lines are of a hole in a supercell of 64 atoms of the bulk crystal, at the slab's calculated lattice. The scales' crystals have lattices of their own, so even a pure metal's line can differ a little from the one that sets its scale.", "binding_energy_eV": {"Ir 4f7/2": {"r²SCAN": 60.81, "RPBE": 60.81, "PBEsol": 60.81}}, "clean_face's_work_function_eV": {"r²SCAN": 5.56, "RPBE": 5.35, "PBEsol": 5.64}, "work_function_with_the_species_in_r²SCAN_eV": 4.96}, "lines": [{"line": "In 3d5/2", "atom": "In1", "which_is": "In in C2H6In, bonded to 2 C, and to 3 Ir of the surface", "atoms_like_it_with_itself": 1, "bond_lengths_ang": {"C": [2.18, 2.18], "surface Ir": [2.81, 2.83, 2.9]}, "height_over_the_clean_face's_outermost_heavy_atom_ang": 2.4, "binding_energy_eV": {"r²SCAN": 443.4, "RPBE": 443.44, "PBEsol": 443.44}, "shifts": [{"from": "free InMe3's In bonded to 3 C", "eV": {"r²SCAN": -1.53, "RPBE": -1.6, "PBEsol": -1.42}, "initial-state_part_in_r²SCAN_eV": 1.32, "final-state_part_in_r²SCAN_eV": -2.85}], "in_r²SCAN": {"bader_charge_without_and_with_the_hole_e": [1.06, 1.27], "species'_gain_of_bader_electrons_with_the_hole": 0.77, "correction_for_the_hole's_images_already_included_eV": -0.01}}, {"line": "C 1s", "atom": "C2", "which_is": "C in CH3, bonded to 3 H, and to Ir of the surface", "atoms_like_it_with_itself": 1, "bond_lengths_ang": {"H": [1.09, 1.09, 1.09], "surface Ir": [2.11]}, "height_over_the_clean_face's_outermost_heavy_atom_ang": 2.2, "binding_energy_eV": {"r²SCAN": 282.8, "RPBE": 282.91, "PBEsol": 282.92}, "shifts": [{"from": "free InMe3's C bonded to 3 H and In", "eV": {"r²SCAN": -0.99, "RPBE": -1.07, "PBEsol": -0.91}, "initial-state_part_in_r²SCAN_eV": 1.59, "final-state_part_in_r²SCAN_eV": -2.58}], "in_r²SCAN": {"bader_charge_without_and_with_the_hole_e": [-0.23, -1.09], "species'_gain_of_bader_electrons_with_the_hole": 0.74, "correction_for_the_hole's_images_already_included_eV": -0.02}}, {"line": "C 1s", "atom": "C3", "which_is": "C in C2H6In, bonded to 3 H and In", "atoms_like_it_with_itself": 2, "bond_lengths_ang": {"H": [1.09, 1.09, 1.09], "In": [2.18]}, "height_over_the_clean_face's_outermost_heavy_atom_ang": 3.5, "binding_energy_eV": {"r²SCAN": 282.59, "RPBE": 282.72, "PBEsol": 282.73}, "shifts": [{"from": "free InMe3's C bonded to 3 H and In", "eV": {"r²SCAN": -1.19, "RPBE": -1.26, "PBEsol": -1.1}, "initial-state_part_in_r²SCAN_eV": 1.13, "final-state_part_in_r²SCAN_eV": -2.32}], "in_r²SCAN": {"bader_charge_without_and_with_the_hole_e": [-0.42, -1.21], "species'_gain_of_bader_electrons_with_the_hole": 0.55, "correction_for_the_hole's_images_already_included_eV": -0.09}}, {"line": "Ir 4f7/2", "atom": "Ir4", "which_is": "surface Ir bonded to 9 Ir, and to In of the species", "atoms_like_it_with_itself": 3, "bond_lengths_ang": {"Ir": "2.68 to 2.75", "species In": [2.83]}, "height_over_the_clean_face's_outermost_heavy_atom_ang": 0.0, "binding_energy_eV": {"r²SCAN": 60.32, "RPBE": 60.33, "PBEsol": 60.35}, "shifts": [{"from": "the substrate's own line", "eV": {"r²SCAN": -0.49, "RPBE": -0.48, "PBEsol": -0.46}, "initial-state_part_in_r²SCAN_eV": -0.51, "final-state_part_in_r²SCAN_eV": 0.02}], "in_r²SCAN": {"bader_charge_without_and_with_the_hole_e": [-0.16, -0.3], "range_of_the_like_atoms'_initial-state_shifts_from_this_one_eV": [-0.06, 0.01], "correction_for_the_hole's_images_already_included_eV": 0.0}}, {"line": "Ir 4f7/2", "atom": "Ir5", "which_is": "surface Ir bonded to 9 Ir, and to C of the species", "atoms_like_it_with_itself": 1, "bond_lengths_ang": {"Ir": "2.71 to 2.78", "species C": [2.11]}, "height_over_the_clean_face's_outermost_heavy_atom_ang": 0.1, "binding_energy_eV": {"r²SCAN": 60.49, "RPBE": 60.5, "PBEsol": 60.49}, "shifts": [{"from": "the substrate's own line", "eV": {"r²SCAN": -0.32, "RPBE": -0.31, "PBEsol": -0.31}, "initial-state_part_in_r²SCAN_eV": -0.42, "final-state_part_in_r²SCAN_eV": 0.1}], "in_r²SCAN": {"bader_charge_without_and_with_the_hole_e": [0.07, -0.11], "correction_for_the_hole's_images_already_included_eV": 0.0}}], "agreement_of_the_functionals": {"shifts_whose_sign_they_agree_on": 5, "shifts_whose_sign_they_disagree_on": 0, "their_mean_span": "0.11 eV, or 12% of the shifts' mean size"}, "clean_face's_top_atoms'_binding_energies_in_r²SCAN_eV": ["Ir bonded to 9 Ir, 0.0 Å deep: 60.34", "Ir bonded to 12 Ir, 2.2 Å deep: 60.96"], "structure": {"about": "In Å, with z along the outward normal. The atoms with lines are numbered, and the rest of the species and the slab's nearest atoms follow.", "cell_ang": [[10.844, 0.0, 0.0], [-5.422, 9.391, 0.0], [0.0, 0.0, 22.0]], "atoms": ["In1 0.00 0.00 0.00", "C2 -0.02 -3.27 -0.14", "C3 -1.87 0.16 1.11", "Ir4 -1.39 -0.69 -2.37", "Ir5 -0.02 -3.07 -2.24", "H -0.85 -2.70 0.29", "H 0.94 -2.93 0.27", "H -0.16 -4.31 0.15", "H -2.58 -0.60 0.77", "H -2.29 1.15 0.90", "H -1.67 0.06 2.17", "C 1.88 -0.10 1.10", "H 1.67 -0.33 2.14", "H 2.55 -0.84 0.67", "H 2.35 0.89 1.02", "Ir -1.37 -2.26 -4.54", "Ir -2.73 0.09 -4.56", "Ir -0.03 0.09 -4.55", "Ir -4.09 -0.70 -2.38", "Ir -2.74 1.66 -2.39", "Ir 1.35 -5.40 -2.39", "Ir -1.39 -5.41 -2.39", "Ir -2.75 -3.05 -2.38", "Ir 2.71 -3.05 -2.38", "Ir 1.35 -0.69 -2.37", "Ir -0.02 1.68 -2.36", "Ir -0.02 -4.59 -4.54", "Ir 1.32 -2.26 -4.54", "Ir -6.79 -0.70 -2.38", "Ir -2.72 -7.73 -2.38"]}, "run_times": ["the ground state of a slab in VASP, in PBEsol and then RPBE and then r²SCAN (77 atoms): 1,979 s on 16 vCPUs (AMD EPYC).", "a core hole of a slab in VASP, in PBEsol and then RPBE and then r²SCAN, 5 runs (77 atoms): 1,612 to 3,045 s each on 16 vCPUs (AMD EPYC, Intel Xeon)."]}